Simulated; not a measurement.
{"formula": "BaSiTe3", "space_group": "P-1", "property": "refractive index and optical absorption", "method": {"name": "r²SCAN+rVV10 by independent particles, moved to HSE06's gap, without excitons, local fields, phonons or spin–orbit coupling", "program": "dft", "known_error": "In our tests on 54 crystals with direct gaps over 1.2 eV, it missed the refractive index measured below the gap by 3% on average, while Abbe numbers were about a quarter too high, and absorption near the edge was often only half the measured."}, "notes": ["If p, d or f levels of Te form a band edge, spin–orbit coupling mixes them, which can brighten a weak or forbidden transition, though not one that parity forbids, and can shrink the spread between polarisations.", "The onsets share the error of HSE06's gap. In our tests on 150 semiconductors to which it gave 1 to 4 eV, HSE06 missed the measured gap by 0.3 eV on average, and was up to about 1 eV too narrow in ionic ones.", "The remaining notes are on the crystal's structure and ground state.", "Without spin–orbit coupling, a narrow gap in r²SCAN+rVV10 of a compound of Sb, Te, Hg or Tl can be too wide as well as too narrow.", "With spin–orbit coupling a gap in r²SCAN+rVV10 is usually too narrow, so it needn't be nearer the real one than the gap without."], "caution": "Some of these results are doubtful; see the notes after them.", "structure": {"cell": {"a": 5.687, "b": 7.865, "c": 8.111, "alpha": 79.79, "beta": 86.97, "gamma": 88.45}, "sites": [["Ba", "2i", 0.2344, 0.1646, 0.182], ["Si", "2i", 0.0003, 0.3271, 0.6556], ["Te", "2i", 0.2243, 0.608, 0.615], ["Te", "2i", 0.2399, 0.7026, 0.0779], ["Te", "2i", 0.2644, 0.0784, 0.6337]], "relaxed_in": "r²SCAN+rVV10", "starting_structure": "a calculated one from the Alexandria database"}, "values": {"refractive_index_at_long_wavelengths": 2.8, "electronic_permittivity": 7.82, "refractive_index_at_589_nm": 3.44, "refractive_index_at_589_nm_by_polarisation": {"at 23° from a": 3.03, "at 40° from c": 3.5, "at 26° from b": 3.75}, "birefringence_at_long_wavelengths": 0.253, "birefringence_at_589_nm": 0.719, "abbe_number": null, "onset_of_direct_absorption_at_1_per_μm_eV": 1.76, "onset_above_band_gap_eV": 0.21, "onset_of_direct_absorption_at_10_per_μm_eV": 2.2, "direct_absorption_at_589_nm_per_μm": 6.5, "efficiency_of_an_ideal_solar_cell_0.5_μm_thick_by_direct_absorption_percent": 25.2}, "ground_state": {"method": "r²SCAN+rVV10", "program": "dft", "energy_above_hull_meV_per_atom": 65, "magnetic_order": "none"}, "notes_on_the_results": {"notes": ["Every transition is moved up by 0.36 eV, which makes the least direct gap 1.56 eV, as in HSE06. That is also its band gap.", "The transition across r²SCAN+rVV10's least direct gap, at Γ, is forbidden or nearly so: its Kane energy 2|p|²/m is under 0.01 eV. The first transition at that point whose mean Kane energy is 1 eV or more lies 0.88 eV higher.", "Some polarisation reaches 1 per μm at 1.66 eV, and at 1.97 eV all of them do, a spread of 0.31 eV. The first polarisation lies at 28° from b and the last at 39° from c, 84° apart.", "Up to 9 eV, the mean ε₂, smoothed by 0.1 eV, has a peak of 11 at 5.3 eV.", "Light of 589 nm lies above the direct gap, so the index there is the real part of a complex one, which we haven't tested and which can change fast with the wavelength. The mean index doesn't rise from 656 nm to 486, where it is 3.26 and 3.25, so it has no Abbe number.", "Sunlight (AM1.5G) offers 27.1 mA/cm² above the band gap of 1.56 eV, of which a film 500 nm thick on a mirror, with no reflection at its front, absorbs 21.9. With only the radiative loss of a perfect absorber with that gap, a film's efficiency would be 25.2%.", "Spin–orbit coupling, which is left out, narrows the least direct gap by 0.14 eV, and may move the onsets by as much."]}, "run_times": {"this_property": ["HSE06 single point with band energies (10 atoms, 48 k-points, bands at 6 k-points): 20 s on 32 vCPUs (AMD EPYC).", "r²SCAN+rVV10 single point with independent-particle optics (10 atoms, 48 k-points, 133 bands, k·p interpolation between the k-points): 58 s on 4 vCPUs (AMD EPYC).", "r²SCAN+rVV10 single point with independent-particle optics (10 atoms, 48 k-points, 1 k-point for the optics, 28 empty bands): 44 s on 4 vCPUs (AMD EPYC).", "Together these used 17 vCPU-minutes."]}}